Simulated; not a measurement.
{"formula": "Nb4CrRu3", "space_group": "P4/mmm", "property": "relaxed structure and formation energy", "method": {"name": "r²SCAN", "program": "dft", "known_error": "On alloys and other crystals with few anions or none in our tests, it missed measured formation enthalpies by 0.05 eV per atom and volumes by 1.5% on average. Its competing phases and elements may have used any of our builds. Put on one zero, their energies agreed within 0.13 meV per atom in nine of ten, but about one magnetic run in fifty ended in another state."}, "notes": ["A learned potential took the relaxation's first steps, and DFT finished it. No distortion of lower symmetry was looked for, except any that an order of spins or orbitals brings, so the crystal may be unstable against one.", "The hull is built from a list of measured and predicted phases of these elements, in the same method. Most of those were relaxed by a learned potential and then loosely by DFT, which in a few left the potential's cell as it was.", "In our tests the cohesive energies of 22 transition metals missed by 0.4 eV per atom on average, and a compound carries its elements' errors in proportion.", "The states at the Fermi level are averaged over about 0.1 eV.", "A label such as Nb1 counts that element's sites, in the structure's order.", "The formation energy is relative to bcc Nb, antiferromagnetic bcc Cr and hcp Ru.", "Our list of phases has no other structure of this formula, so none was compared.", "r²SCAN puts the magnetic metals Cr, Fe and Co too low in energy beside many of their compounds, so one that has been made can seem unstable, most of all where that element is among its competing phases. In our tests, the formation energies of CoSb, Co₂P, Zr₂Co, HfCo₂, FeGe, FeSi and Cr₃Si lay about 0.1 to 0.2 eV per atom above measured ones, but those of Pt's alloys with Cr or Fe (CrPt₃, FePt, FePt₃ and Fe₃Pt) lay about as far below.", "The calculation leaves out spin–orbit coupling, which is strong on Ru, and can change or remove the moments, and with them the order and any gap."], "caution": "Some of these results are doubtful; see the notes after them.", "values": {"formation_energy_eV_per_atom": -0.187, "energy_above_hull_meV_per_atom": 71, "cohesive_energy_eV_per_atom": 6.2, "band_gap_eV": 0.0, "states_at_fermi_level_per_eV_per_atom": 0.81, "unenhanced_sommerfeld_coefficient_mJ_per_K2_per_mol_of_atoms": 1.91, "density_g_per_cm3": 9.74, "volume_Å3_per_atom": 15.49, "magnetic_order": "ferromagnetic", "kind_of_order_is_decided_in_this_method": true, "net_moment_μB_per_formula_unit": 0.56, "dimensions_of_bonding": 3, "is_polar": false, "nearest_neighbours_Å": {"Nb–Cr": 2.66, "Nb–Ru": 2.73}, "neighbours": {"Nb1": "4 Cr at 2.66 Å, 4 Ru at 2.75 Å and 6 Nb (1 at 2.98, 4 at 3.12 and 1 at 3.27 Å)", "Nb2": "8 Ru (4 at 2.73 and 4 at 2.74 Å) and 6 Nb (4 at 3.12, 1 at 3.25 and 1 at 3.27 Å)", "Cr": "8 Nb at 2.66 Å, 4 Cr at 3.12 Å and 2 Ru at 3.15 Å", "Ru1": "8 Nb at 2.74 Å and 4 Ru at 3.12 Å", "Ru2": "8 Nb (4 at 2.73 and 4 at 2.75 Å), 4 Ru at 3.12 Å and 1 Cr at 3.15 Å"}, "lowest_mixture_of_other_formulas": [{"formula": "NbRu", "space_group": "Immm", "share_of_atoms": 0.5, "formation_energy_eV_per_atom": -0.309, "structure_is_by_analogy": true}, {"formula": "Nb2Ru", "space_group": "P-3m1", "share_of_atoms": 0.375, "formation_energy_eV_per_atom": -0.275, "structure_is_from": "OQMD"}, {"formula": "Cr", "share_of_atoms": 0.125}], "energy_above_that_mixture_meV_per_atom": 71}, "structure": {"cell": {"a": 3.115, "c": 12.77}, "sites": [["Nb", "2g", 0, 0, 0.1168], ["Nb", "2g", 0, 0, 0.3729], ["Cr", "1c", 0.5, 0.5, 0], ["Ru", "1d", 0.5, 0.5, 0.5], ["Ru", "2h", 0.5, 0.5, 0.2463]], "relaxed_in": "r²SCAN", "before_relaxation": {"source": "a calculated one from the Alexandria database", "space_group": "P4/mmm", "cell": {"a": 3.105, "c": 13.106}, "sites": [["Nb", "2g", 0, 0, 0.1154], ["Nb", "2g", 0, 0, 0.3713], ["Cr", "1c", 0.5, 0.5, 0], ["Ru", "1d", 0.5, 0.5, 0.5], ["Ru", "2h", 0.5, 0.5, 0.2426]]}}, "notes_on_the_results": {"notes": ["DFT often gives a metal weak moments that the real one lacks, so this one's may not be real."]}, "run_times": {"relaxation_and_ground_state": ["The learned potential PET-OMat, first guess at the structure, which DFT may not use (8 atoms): 11 s on 4 vCPUs (AMD EPYC).", "r²SCAN single point, 11 runs: from 5 s (8 atoms, 256 k-points, light settings) to 33 s (16 atoms, 128 k-points, spin-polarised, light settings) on 4 vCPUs, summing to 3.7 min.", "r²SCAN single point, 7 runs (spin-polarised): from 18 s (16 atoms, 128 k-points, light settings) to 61 s (32 atoms, 196 k-points) on 16 vCPUs (AMD EPYC), summing to 3.5 min.", "r²SCAN relaxation (8 atoms, 288 k-points, spin-polarised, 6 steps): 13 s on 16 vCPUs (AMD EPYC).", "r²SCAN single point, 2 runs (16 atoms, 128 k-points, spin-polarised, light settings): 77 s each on 4 vCPUs (AMD EPYC).", "r²SCAN single point (16 atoms, 128 k-points, spin-polarised, light settings): 32 s on 16 vCPUs (AMD EPYC).", "r²SCAN single point with band energies (8 atoms, 784 k-points, bands at 198 k-points, spin-polarised): 21 s on 16 vCPUs (AMD EPYC).", "Together these used 1.7 vCPU-hours."]}}